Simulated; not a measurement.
{"material": "BiAl₀.₂₅Ga₀.₇₅O₃/BaGeO₃ on SrTiO₃(001)", "family": "junctions of perovskite oxides", "design": {"substrate": "SrTiO3", "face": "001", "first": "BiAl0.25Ga0.75O3", "second": "BaGeO3"}, "method": "PAW at 520 eV. Each layer is relaxed in r²SCAN as a strained bulk crystal. Its band edges are those of a dielectric-dependent hybrid, which is PBE0 with its share of exact exchange set once to the inverse of the layer's electronic permittivity in r²SCAN. r²SCAN adds the shifts from a finer k-mesh and from spin–orbit coupling. The potentials at the atoms of an r²SCAN superlattice line up the two layers, whose middles are held while the interfaces relax, and the barriers are the mean of its two interfaces'.", "check_against_measurements": {"summary": "The barrier for holes was compared with five measured junctions (Schafranek et al., 2011; Treske et al., 2015; Baniecki et al., 2017; Kim et al., 2019; Hoffmann et al., 2026), which are too few for a verdict. Two of the five are photoemission values that their authors think 0.3 and 0.4 eV too small, and two more junctions were left out since laboratories disagree. Its mean error was 0.58 eV in a value, more than the measured values' mean size of 0.34 eV, and 0.43 eV in a change between two junctions, which beats predicting no change (0.73 eV) only through one of the five. Two barriers calculated as 1.1 eV were measured as 0.16 and 0.30 eV, and one calculated as −0.54 eV as 0.15 eV. HSE06, which hadn't been chosen beforehand, did better on the same five, with 0.37 eV in a value and 0.16 eV in a change. The barrier for electrons did worse than predicting no change, with a mean error of 1.2 eV on six junctions, whose values were derived from valence offsets and gaps, or from tunnelling fits that their authors call underestimates (Kim et al., 2017 and 2019; Cho et al., 2021). Alloys and the gaps are unchecked.", "properties": {"barrier for holes": {"bar": "missed, with too few cases, an error in a change of 0.43 eV, against a bar of 0.35 and 0.73 for predicting no change, and an error in a value of 0.58 eV, against a bar of 0.17", "least_change_taken_as_resolved": "0.75 eV"}}, "failed": {"barrier for electrons": "an error in a change of 0.83 eV, against a bar of 0.13 and 0.27 for predicting no change"}}, "no_result": "A layer has next to no gap in r²SCAN, so it has no permittivity to set the hybrid by.", "run_times": ["r²SCAN relaxation of a strained layer in the DFT code, 4 runs (20 atoms): 40 to 151 s each on 16 vCPUs (AMD EPYC, Intel Xeon).", "r²SCAN bands and permittivity of a strained layer in the DFT code (20 atoms): 112 s on 16 vCPUs (Intel Xeon).", "r²SCAN bands and permittivity of a strained layer in the DFT code, with no result: 12 s on 16 vCPUs (Intel Xeon).", "r²SCAN relaxation of the superlattice (120 atoms): 577 s on 16 vCPUs (Intel Xeon)."]}